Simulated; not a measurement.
{"formula": "LaScNi2Si4", "space_group": "Amm2", "property": "plasma frequency and Fermi velocity", "method": {"name": "r²SCAN", "program": "The DFT code and BoltzTraP2 26.3.1", "known_error": "In our tests on 28 metals, its plasma frequencies missed the measured ones by 13% in the median and were mostly too high, most of all in the magnets Fe and FeSn, at 1.7 and 2.6 times the measured."}, "notes": ["BoltzTraP2 interpolated the bands from 643 irreducible k-points. The sums over the Fermi surface are at 300 K, without spin–orbit coupling. The plasma frequency is Drude's, unscreened. All electrons are taken to have one mean free path λ, which isn't calculated. Correlations that make electrons heavier are left out."], "structure": {"cell": {"a": 3.971, "b": 4.025, "c": 16.41}, "sites": [["La", "2a", 0, 0, 0], ["Sc", "2b", 0.5, 0, 0.2137], ["Ni", "2a", 0, 0, 0.783], ["Ni", "2b", 0.5, 0, 0.4253], ["Si", "2a", 0, 0, 0.3509], ["Si", "2a", 0, 0, 0.6501], ["Si", "2b", 0.5, 0, 0.5709], ["Si", "2b", 0.5, 0, 0.8512]], "relaxed_in": "r²SCAN", "starting_structure": "a calculated one from the Open Quantum Materials Database"}, "values": {"plasma_frequency_eV": 4.31, "rms_fermi_velocity_1e5_m_per_s": 5.65, "resistivity_times_mean_free_path_1e-16_ohm_m2": 15.7, "lowest_plasma_frequency_eV": 3.43, "highest_plasma_frequency_eV": 4.76, "resistivity_times_mean_free_path_along_best_axis_1e-16_ohm_m2": 13.1, "resistivity_times_mean_free_path_along_worst_axis_1e-16_ohm_m2": 23.4}, "ground_state": {"method": "r²SCAN", "program": "dft", "energy_above_hull_meV_per_atom": 34, "magnetic_order": "none"}, "notes_on_the_results": {"notes": ["The plasma frequency is 4.76 eV along a, 4.63 along b and 3.43 along c, with a root mean square of 4.31. On their own k-mesh, these sums have 0.37 states per eV and atom at the Fermi level.", "The resistivity times λ is 13.1 × 10⁻¹⁶ Ω m² along a, 13.9 along b and 23.4 along c, with a harmonic mean of 15.7."]}, "run_times": {"this_property": ["r²SCAN single point with band energies (8 atoms, 360 k-points, bands at 102 k-points): 24 s on 4 vCPUs (AMD EPYC).", "r²SCAN single point with band energies, 4 runs (8 atoms, 360 k-points): from 10 s (bands at 264 k-points) to 18 s (bands at 643 k-points) on 16 vCPUs, summing to 58 s.", "BoltzTraP2, band interpolation and Boltzmann transport, 3 runs (8 atoms, 5 bands): from 3 s (102 irreducible k-points) to 6 s (643 irreducible k-points) on 4 vCPUs (AMD EPYC), summing to 13 s.", "Together these used 18 vCPU-minutes."]}}